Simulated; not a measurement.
{"formula": "Ba2Pt4AgAs3", "space_group": "P-4m2", "property": "electric field gradients and quadrupole couplings", "method": {"name": "r²SCAN", "program": "dft", "known_error": "In our tests on 74 crystals, 83 quadrupole couplings of various elements lay typically 10% from the measured ones, and within 25% four times in five, though small ones can be far off."}, "notes": ["The gradients are for atoms at rest. Vzz is the tensor's principal value of largest size. A coupling is the size of eQVzz/h, for the isotope's tabulated quadrupole moment Q (Stone, IAEA, INDC(NDS)-0833, 2021). A site's number counts its element's sites in the structure's order.", "Spin–orbit coupling is left out, which can move the gradients at and beside Pt. In our tests it moved some heavy elements' by next to nothing, and Bi's in Bi₂Se₃ by over half."], "caution": "Some of these results are doubtful; see the notes after them.", "structure": {"cell": {"a": 4.572, "c": 10.171}, "sites": [["Ba", "2g", 0, 0.5, 0.2526], ["Pt", "1a", 0, 0, 0], ["Pt", "1b", 0.5, 0.5, 0], ["Pt", "2g", 0, 0.5, 0.6341], ["Ag", "1c", 0.5, 0.5, 0.5], ["As", "1d", 0, 0, 0.5], ["As", "2g", 0, 0.5, 0.8795]], "relaxed_in": "r²SCAN", "starting_structure": "a calculated one from the Alexandria database"}, "values": {"sites": {"Ba": {"Vzz_1e21_V_per_m2": 0.77, "asymmetry": 1.0, "isotope": "137Ba", "quadrupole_coupling_size_MHz": 4.38, "highest_NQR_line_MHz": 2.53}, "Pt1": {"Vzz_1e21_V_per_m2": null}, "Pt2": {"Vzz_1e21_V_per_m2": null}, "Pt3": {"Vzz_1e21_V_per_m2": null}, "Ag": {"Vzz_1e21_V_per_m2": 4.79, "asymmetry": 0.0}, "As1": {"Vzz_1e21_V_per_m2": -4.84, "asymmetry": 0.0, "Vzz_axis": "along c", "isotope": "75As", "quadrupole_coupling_size_MHz": 36.4, "highest_NQR_line_MHz": 18.2}, "As2": {"Vzz_1e21_V_per_m2": 1.25, "asymmetry": 0.4, "Vzz_axis": "at right angles to c", "isotope": "75As", "quadrupole_coupling_size_MHz": 9.36, "highest_NQR_line_MHz": 4.8}}}, "ground_state": {"method": "r²SCAN", "program": "dft", "energy_above_hull_meV_per_atom": 100, "magnetic_order": "none"}, "notes_on_the_results": {"notes": ["In 10²¹ V/m², Vzz comes out as +9.53 (asymmetry 0.00) at Pt1, +9.23 (asymmetry 0.00) at Pt2 and +17.8 (asymmetry 0.09) at Pt3. That isn't given as a value, since it's what is left of large parts that cancel, on which our codes have disagreed.", "At As2, a coarser mesh of k-points changes the gradient by 5%.", "By Löwdin's projections, As1's p orbital along the axis of Vzz holds 1.22 electrons, and the two across it 1.21 each on average; As2's p orbital along the axis of Vzz holds 1.16 electrons, and the two across it 1.18 each on average. These counts move charge from anions to cations, so they compare only between sites with like neighbours, and to about 0.03 electron. In our tests an imbalance of under 0.2 electron followed the gradient poorly.", "At Ba and Ag, a coarser mesh of k-points may change the gradient by up to a quarter, or by 0.04 × 10²¹ V/m² where it is small.", "Where the asymmetry is near 1, Vzz's sign and axis say little."]}, "run_times": {"this_property": ["r²SCAN single point with electric field gradients, 2 runs (10 atoms): 20 s (968 k-points) and 28 s (1,960 k-points) on 16 vCPUs (AMD EPYC).", "r²SCAN single point (10 atoms, 432 k-points): 42 s on 4 vCPUs (AMD EPYC).", "Together these used 16 vCPU-minutes."]}}